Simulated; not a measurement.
{"material": "amorphous SiO₂/largely crystalline HfO₂ with an oxide layer of 75% Po and 25% Dy", "family": "dipole layers between amorphous silica and largely crystalline hafnia", "design": {"dopant": "Dy", "codopant": "Po", "share": 75}, "added_cations_1e14_per_cm2": {"Dy": 1.81, "Po": 5.44}, "method": "Learned potentials made this structure. NEP89 quenched the two films, and PET-MAD relaxed them, and then, with every mass set to 25 u, melted the middle of the stack at 5000 K, held it at 3200 K for 4.5 ps, cooled it to 1400 K in 9 ps and then to 100 K, and relaxed it. r²SCAN in our DFT code at 500 eV (PAW, Γ point, dipole correction) then relaxed it for up to 12 steps, towards 0.12 eV/Å. Atoms tagged 0 stayed where the potentials put them, and those tagged 2 moved as one body. The undoped stacks' and crystalline oxides' values were calculated beforehand in our DFT code, with the same PAW files. A threshold shift is the vacuum step of a blank, which is the same stack with a layer of HfO₂, less this stack's. The learned potential is poor for open 4f shells, so it melted Y in place of Dy, and only the DFT relaxation tells the two apart. There Dy is trivalent, with its 4f electrons held in the core, so their levels are left out of the gap.", "check_against_measurements": "This method missed its check: for six elements, differences between mean shifts were 0.32 V off, where 0.25 was allowed and predicting no change gives 0.44. That supports a large change's direction, and not its size. The other quantities are unchecked. Measured with Dy alone, in other stacks: about −0.25 V from a 1 nm cap, of which an unknown share reached the interface (Van Elshocht et al., Journal of Vacuum Science and Technology B 27, 209, 2009). No measured shift was compared for Po.", "limits": "There is no silicon channel, gate metal or fixed charge, and the layer was put at the interface by hand. The potentials have no explicit long-range electrostatics. PET-MAD's energies favour large dipoles more than r²SCAN's do, so it probably exaggerates differences between layers. The slab's free faces can set its gap. The melt's height is fixed by an assumed volume for each oxide, which the added thickness mostly repeats.", "note": "This is one small glass. Its step scatters from glass to glass by 0.6 to 1.2 V, depending on the layer, so only the mean of many is a prediction. A state's shares are as our DFT code divides it among the atoms, and another division would give other shares.", "caution": "Some of these results are doubtful; see the notes after them.", "zero_of_the_shifts": "The blank only adds HfO₂ to HfO₂, which should shift nothing, yet its vacuum step lies 0.26 ± 0.05 V from that of the stack with no layer, for an unknown cause. So the zero of these shifts is unsure by about that much, and those from the blank were mostly more negative than the measured ones.", "threshold_shift_of_all_cells_V": {"mean": -0.756, "standard_error": 0.068, "cells": 127, "mean_from_the_stack_with_no_layer": -0.495}, "r2SCAN": {"vacuum_step_hafnia_less_silica_eV": -0.329, "slab_gap_eV": 2.767, "highest_filled_state_shares": {"O": 0.95, "Si": 0.0, "Hf": 0.05, "Po": 0.0, "Dy": 0.0}, "lowest_empty_state_shares": {"O": 0.49, "Si": 0.02, "Hf": 0.01, "Po": 0.46, "Dy": 0.02}, "threshold_shift_V": -1.221, "largest_force_left_eV_per_angstrom": 2.098, "dopants": {"Dy": {"effective_coordination_number": 4.83, "oxygen_bond_angstrom": 2.249, "share_of_its_oxygens_on_Si": 0.6, "share_of_its_oxygens_on_Hf": 0.2}, "Po": {"effective_coordination_number": 3.6, "oxygen_bond_angstrom": 2.068, "share_of_its_oxygens_on_Si": 0.32, "share_of_its_oxygens_on_Hf": 0.59}}, "Si_O_Si_bridges": 41, "oxygens_on_one_Si": 14, "O_O_bonds": 0}, "structure_from_the_learned_potentials": {"cell_angstrom": [10.5, 10.5, 30.0], "elements": "O O Si O O O O O O O Si O O O Si Si O O Si Si O O Si Si O O Si O Si Si O Si Si Si Si Si O Si Si O Si O Si O O O O O Si O O O O O O Si O O O O O O O Si O O Si O O O O O Hf O O Hf O O O O O Hf Hf Hf O Hf O O O O Hf O O O Hf O O Hf Hf O O O O O O O Hf O O O Hf Hf Hf O O O O O O O O Hf O O O Hf Hf Hf O Hf O Hf O O Hf O O O O Hf Hf Hf O O O O O O Po O O Dy Po O Po O Dy O O O O O Po Po O Po O", "tags": "01011101001011010000100101111100011100000000010100001111011111011111100021121221221111222221221111221121121221112112212122112112122221121122122111111111111111111111111", "positions_angstrom": [[8.918, 8.432, 8.629], [6.638, 2.493, 18.725], [9.775, 1.052, 7.395], [8.028, 9.977, 10.453], [9.942, 7.716, 10.916], [5.624, 0.384, 11.269], [4.837, 8.443, 8.227], [1.918, 6.472, 11.607], [6.283, 1.078, 8.843], [0.777, 1.049, 6.808], [6.042, 8.108, 13.195], [5.702, 6.305, 5.799], [0.215, 10.103, 10.709], [5.02, 6.782, 10.234], [7.134, 6.383, 6.671], [5.331, 1.596, 15.565], [3.78, 4.45, 5.544], [2.109, 9.531, 5.683], [1.842, 8.138, 6.524], [5.511, 2.351, 8.197], [10.415, 6.931, 13.365], [2.535, 3.349, 7.497], [4.111, 5.93, 6.194], [7.794, 3.716, 10.606], [6.579, 3.515, 7.974], [3.069, 0.115, 12.445], [0.441, 1.24, 10.246], [4.21, 5.187, 12.009], [0.264, 6.565, 11.826], [9.405, 9.065, 10.127], [4.159, 5.885, 7.818], [8.142, 3.76, 7.697], [2.794, 3.078, 9.067], [9.604, 2.879, 16.227], [2.653, 4.952, 11.527], [10.08, 3.659, 12.243], [8.94, 2.442, 7.096], [2.239, 0.499, 6.381], [9.228, 8.556, 7.038], [8.087, 7.658, 6.269], [5.133, 6.892, 8.662], [8.111, 5.044, 6.671], [3.501, 2.99, 6.233], [4.367, 2.756, 9.266], [4.866, 2.257, 6.723], [2.207, 3.801, 12.541], [2.849, 6.98, 5.876], [6.473, 4.651, 10.695], [3.508, 9.333, 8.556], [3.264, 0.193, 7.662], [6.653, 6.576, 8.213], [2.259, 8.384, 8.093], [7.364, 9.013, 13.247], [10.471, 5.027, 11.415], [4.033, 1.427, 14.655], [4.289, 9.997, 11.533], [0.204, 7.961, 6.581], [2.528, 4.397, 9.98], [7.525, 2.111, 10.687], [6.361, 6.639, 12.526], [4.798, 8.679, 12.308], [9.349, 1.392, 15.649], [8.663, 4.085, 9.207], [6.902, 0.688, 10.301], [3.55, 9.672, 10.12], [8.469, 3.877, 12.063], [5.561, 5.786, 11.394], [1.847, 1.825, 9.639], [10.433, 3.52, 13.791], [9.102, 10.183, 6.786], [2.8, 1.732, 5.45], [9.939, 0.973, 9.015], [10.44, 8.006, 24.123], [0.874, 2.574, 19.279], [8.673, 0.058, 20.879], [6.939, 2.758, 24.125], [1.739, 9.992, 20.827], [1.692, 4.051, 24.497], [3.44, 1.282, 22.736], [8.683, 8.071, 20.707], [10.438, 9.257, 22.539], [3.44, 2.756, 24.123], [5.161, 1.11, 19.103], [8.476, 1.375, 19.174], [3.809, 10.03, 18.724], [10.359, 9.36, 20.412], [8.69, 1.612, 24.55], [3.44, 6.533, 22.738], [6.941, 6.532, 22.737], [8.688, 9.301, 24.497], [8.69, 5.42, 23.024], [7.232, 7.815, 18.683], [10.441, 6.535, 22.734], [1.689, 1.61, 24.548], [8.957, 6.609, 19.305], [7.553, 6.583, 15.914], [2.562, 4.681, 18.536], [7.081, 3.888, 17.337], [3.44, 8.007, 24.124], [5.189, 1.61, 24.549], [8.946, 2.643, 20.518], [10.203, 7.437, 16.997], [10.439, 1.284, 22.737], [5.149, 10.486, 20.87], [4.993, 7.5, 17.284], [5.19, 6.86, 24.549], [1.556, 6.593, 18.276], [6.939, 9.256, 22.541], [10.439, 4.008, 22.543], [3.136, 3.731, 15.734], [5.599, 6.458, 19.022], [7.0, 9.136, 20.414], [6.941, 8.005, 24.124], [1.676, 0.551, 16.733], [6.543, 0.484, 15.184], [5.186, 4.051, 24.498], [8.686, 4.052, 24.499], [1.635, 9.014, 15.108], [6.94, 1.283, 22.737], [3.828, 2.5, 19.694], [8.692, 6.86, 24.55], [5.19, 0.17, 23.024], [4.8, 1.064, 17.057], [3.154, 7.145, 19.468], [3.439, 4.007, 22.539], [10.35, 4.007, 20.378], [3.405, 4.298, 20.406], [1.688, 0.171, 23.022], [5.061, 5.291, 20.669], [5.189, 5.421, 23.025], [5.189, 9.301, 24.498], [8.688, 0.172, 23.024], [6.939, 4.005, 22.541], [5.364, 7.948, 20.46], [3.508, 8.928, 20.393], [1.688, 9.301, 24.495], [1.623, 5.028, 20.973], [8.938, 5.422, 20.877], [3.44, 9.255, 22.54], [10.44, 2.756, 24.125], [0.104, 9.465, 16.774], [1.689, 5.421, 23.025], [1.688, 6.86, 24.549], [9.847, 10.26, 18.512], [8.712, 4.206, 15.863], [0.701, 3.187, 16.305], [6.072, 3.021, 15.791], [10.435, 2.299, 11.344], [2.188, 2.739, 17.763], [0.568, 0.606, 13.596], [7.354, 5.367, 18.681], [9.603, 6.197, 15.26], [1.44, 9.416, 13.096], [5.436, 7.96, 14.708], [8.333, 0.262, 14.139], [6.926, 0.002, 18.925], [1.98, 2.486, 14.173], [9.047, 9.31, 15.382], [10.409, 5.274, 18.688], [8.921, 2.734, 17.72], [2.412, 6.356, 16.42], [0.346, 7.638, 19.603], [3.245, 9.73, 16.654], [6.689, 8.303, 16.395], [1.802, 8.677, 17.691], [4.113, 5.472, 15.83], [5.14, 4.904, 17.567]]}, "structure_after_r2SCAN": {"cell_angstrom": [10.5, 10.5, 30.0], "elements": "O O Si O O O O O O O Si O O O Si Si O O Si Si O O Si Si O O Si O Si Si O Si Si Si Si Si O Si Si O Si O Si O O O O O Si O O O O O O Si O O O O O O O Si O O Si O O O O O Hf O O Hf O O O O O Hf Hf Hf O Hf O O O O Hf O O O Hf O O Hf Hf O O O O O O O Hf O O O Hf Hf Hf O O O O O O O O Hf O O O Hf Hf Hf O Hf O Hf O O Hf O O O O Hf Hf Hf O O O O O O Po O O Dy Po O Po O Dy O O O O O Po Po O Po O", "tags": "01011101001011010000100101111100011100000000010100001111011111011111100021121221221111222221221111221121121221112112212122112112122221121122122111111111111111111111111", "positions_angstrom": [[8.918, 8.432, 8.629], [6.838, 2.146, 18.572], [9.775, 1.052, 7.395], [8.028, 9.976, 10.446], [9.989, 7.753, 10.813], [5.662, 0.393, 11.272], [4.837, 8.443, 8.227], [1.946, 6.489, 11.532], [6.283, 1.078, 8.843], [0.777, 1.049, 6.808], [6.076, 7.952, 13.134], [5.702, 6.305, 5.799], [0.193, 10.13, 10.717], [4.98, 6.66, 10.219], [7.134, 6.383, 6.671], [5.437, 1.372, 15.323], [3.78, 4.45, 5.544], [2.109, 9.531, 5.683], [1.842, 8.138, 6.524], [5.511, 2.351, 8.197], [10.453, 7.0, 13.222], [2.535, 3.349, 7.497], [4.111, 5.93, 6.194], [7.829, 3.703, 10.615], [6.579, 3.515, 7.974], [3.185, -0.009, 12.474], [0.436, 1.258, 10.263], [4.13, 5.012, 11.965], [0.286, 6.606, 11.701], [9.411, 9.103, 10.093], [4.159, 5.885, 7.818], [8.142, 3.76, 7.697], [2.794, 3.078, 9.067], [9.651, 2.66, 15.785], [2.583, 4.944, 11.426], [10.192, 3.771, 12.185], [8.94, 2.442, 7.096], [2.239, 0.499, 6.381], [9.228, 8.556, 7.038], [8.087, 7.658, 6.269], [5.133, 6.892, 8.662], [8.111, 5.044, 6.671], [3.501, 2.99, 6.233], [4.367, 2.756, 9.266], [4.866, 2.257, 6.723], [1.948, 3.792, 12.344], [2.849, 6.98, 5.876], [6.437, 4.519, 10.69], [3.508, 9.333, 8.556], [3.264, 0.193, 7.662], [6.653, 6.576, 8.213], [2.259, 8.384, 8.093], [7.474, 8.704, 13.217], [10.472, 5.094, 11.243], [4.111, 1.352, 14.453], [4.368, 9.94, 11.511], [0.204, 7.961, 6.581], [2.507, 4.443, 9.877], [7.598, 2.09, 10.698], [6.269, 6.441, 12.523], [4.929, 8.588, 12.162], [9.132, 1.746, 14.661], [8.663, 4.085, 9.207], [6.92, 0.701, 10.294], [3.57, 9.677, 10.112], [8.555, 3.932, 12.026], [5.492, 5.633, 11.368], [1.843, 1.845, 9.657], [10.427, 3.896, 13.755], [9.102, 10.183, 6.786], [2.8, 1.732, 5.45], [9.939, 0.973, 9.015], [10.718, 7.632, 23.854], [0.984, 2.148, 18.935], [8.941, -0.314, 20.6], [7.218, 2.384, 23.857], [2.022, 9.592, 20.548], [1.971, 3.678, 24.229], [3.718, 0.909, 22.467], [8.948, 7.688, 20.399], [10.717, 8.884, 22.271], [3.718, 2.383, 23.855], [5.399, 0.719, 18.822], [8.75, 0.992, 18.892], [4.117, 9.576, 18.473], [10.642, 8.952, 20.169], [8.968, 1.239, 24.281], [3.718, 6.16, 22.469], [7.219, 6.159, 22.469], [8.967, 8.928, 24.229], [8.969, 5.047, 22.756], [7.464, 7.477, 18.401], [10.719, 6.162, 22.465], [1.967, 1.237, 24.279], [9.215, 6.246, 18.974], [7.586, 6.417, 15.454], [2.812, 4.263, 18.276], [7.208, 3.517, 17.169], [3.718, 7.633, 23.856], [5.468, 1.237, 24.28], [9.169, 2.314, 20.18], [10.198, 7.106, 16.809], [10.718, 0.91, 22.468], [5.405, 10.12, 20.589], [5.196, 7.209, 17.103], [5.469, 6.487, 24.281], [1.885, 6.156, 18.149], [7.217, 8.883, 22.272], [10.717, 3.634, 22.274], [3.14, 3.646, 15.397], [5.807, 6.124, 18.819], [7.288, 8.776, 20.158], [7.22, 7.632, 23.856], [1.976, 0.149, 16.716], [6.604, 0.315, 14.786], [5.464, 3.678, 24.229], [8.965, 3.679, 24.231], [1.77, 8.735, 14.929], [7.218, 0.91, 22.469], [3.943, 2.033, 19.299], [8.971, 6.487, 24.281], [5.468, -0.203, 22.756], [4.992, 0.702, 16.779], [3.484, 6.741, 19.269], [3.718, 3.633, 22.271], [10.585, 3.666, 20.132], [3.659, 3.831, 20.134], [1.967, -0.203, 22.754], [5.294, 4.856, 20.369], [5.468, 5.047, 22.756], [5.468, 8.927, 24.229], [8.967, -0.202, 22.756], [7.218, 3.632, 22.273], [5.656, 7.567, 20.276], [3.795, 8.549, 20.193], [1.966, 8.928, 24.227], [1.912, 4.635, 20.676], [9.218, 5.068, 20.58], [3.718, 8.882, 22.272], [10.718, 2.383, 23.857], [0.314, 9.026, 16.624], [1.967, 5.048, 22.756], [1.967, 6.487, 24.281], [10.121, 9.86, 18.317], [8.846, 4.067, 15.854], [0.771, 2.632, 15.918], [6.134, 2.815, 15.588], [10.436, 2.311, 11.38], [2.306, 2.315, 17.468], [0.747, 0.465, 13.54], [7.561, 5.019, 18.442], [9.622, 5.928, 14.963], [1.544, 9.29, 13.003], [5.404, 7.904, 14.619], [8.463, 0.045, 13.872], [7.178, -0.37, 18.622], [2.162, 2.318, 13.958], [9.264, 9.457, 15.348], [10.679, 4.871, 18.408], [8.974, 2.101, 17.166], [2.719, 6.188, 16.26], [0.623, 7.205, 19.394], [3.441, 9.253, 16.494], [6.832, 8.057, 16.198], [1.995, 8.253, 17.554], [4.338, 5.19, 15.62], [5.322, 4.589, 17.354]]}, "notes_on_the_results": {"known_limit": "Where our DFT code holds a lanthanide's 4f shell in the core, it uses pslibrary's PAW files with an added f projector. That projector was set by agreement with VASP, so a repeat in VASP isn't wholly independent. "}, "run_times": ["melt and quench of 2 cells with the learned potential PET-MAD, 64 runs (167 atoms): 2,096 to 4,806 s each on 4 vCPUs (AMD EPYC, Intel Xeon).", "r²SCAN relaxation in our DFT code, 128 runs (167 atoms): 538 to 2,374 s each on 16 vCPUs (AMD EPYC, Intel Xeon).", "HSE06 single point in our DFT code, 4 runs (167 atoms): 766 to 1,958 s each on 16 vCPUs (AMD EPYC, Intel Xeon)."]}